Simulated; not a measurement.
{"step": "Mo((CH3)3CN)* + O* → Mo(CH3C(CH2)(CH3)N)* + OH*", "face": "Mo(110)", "about": "Part of a network of reactions for the thermal atomic layer deposition of Mo on itself. The slab was cut from the crystal at rev-vdW-DF2's lattice (a = 3.149 Å), and is 6.7 Å thick, with its lowest 50% of atoms held. In rev-vdW-DF2's tests of this slab with Cl, CO and an adatom, a finer k-mesh than the energies' moved an energy of adsorption by up to 0.03 eV (1.5%), a wider cell (where the site was the same) by 0.02 eV (0.8%), and more held layers by 0.02 eV (0.9%), where the percentages are of those energies' mean size. ", "method": "Plane-wave PAW DFT in our DFT code. rev-vdW-DF2 made the structures and vibrations, from starts that learned potentials proposed, and r²SCAN+rVV10, optB88-vdW and RPBE are single points on those structures. optB88-vdW is close kin to rev-vdW-DF2, so their agreement shows little, and RPBE has no dispersion, so it binds large fragments too weakly. A star marks what is adsorbed. Each fragment is alone in its cell on a clean face, where a film that grows is crowded and rough. Energies are electronic, with no zero-point energy unless they say so. The slab is Mo64, with its lowest 32 atoms held, in a cell of 1.12 nm² by 25 Å, with a dipole correction. Its k-mesh is 2×2 shifted for structures and 3×3 for energies, which are extrapolated from a Gaussian smearing of 0.2 eV. Each energy had a search for lower electronic states. rev-vdW-DF2's also tested for a magnet, and the other methods have spin only where it found one. Wavenumbers are with the slab held still, so by the reduced mass the stretch of a bond to one of its atoms is too low, by up to about half where that atom is much the lighter. Reactants and products are each at their lowest found, and apart, from runs that aren't among those timed here. Atoms count as bonded within 1.22 times the sum of their covalent radii plus 0.1 Å, and hollows of different stacking aren't told apart.", "search": "The learned potential PET-MAD began 18 scans and 40 guesses with the bonds half made, and refined the lowest, which it also tried at 24 other places. Another learned potential climbed from 32 copies of the lowest tops. A second search began from a low pose of Mo((CH3)3CN)* that DFT had relaxed. DFT tried 4 of the lowest paths, and a lower one may exist. Moves between sites and conformers are taken to be faster than the step. One calculator jumped between all these structures, which is the likely cause of any warning on its trajectory's energy.", "known_errors": ["Against 15 barriers of small molecules on Ru, Rh, Ir and NiAl, derived from measurements (three are those of functionals that match molecular beams, one of them RPBE), the mean absolute error was 0.41 eV (46% of the mean size) in rev-vdW-DF2, 0.50 (55%) in r²SCAN+rVV10, 0.35 (39%) in optB88-vdW and 0.16 (18%) in RPBE. On average rev-vdW-DF2 put the 7 from the gas 0.56 eV (77%) too low, the 5 splittings on the surface 0.29 eV (31%) too low and the 3 recombinations 0.28 eV (22%) too high. In rev-vdW-DF2, 29 differences between them of over 0.2 eV (0.87 on average) were 58% off, and 86% had the right sign. So rev-vdW-DF2 missed our pass mark (0.2 eV and 25%, with differences under 50% off and 85% right in sign). RPBE met it. Trends between faces are barely tested. No measured case had a halogen, a precursor or a large ligand, or was on Mo or a silicide.", "In all 26 whole reactions that were checked against tabulated enthalpies (of metal halides, carbonyls and RuO₄), all four methods put the way from the gaseous precursor to the film too far uphill, by a mean 1.6 to 1.9 eV a molecule (47% to 57% of the mean size). Their spread doesn't show this error, and how it's shared among the steps is unknown.", "A random 162 steps were searched again on PET-MAD alone, about three times as hard and from another seed. In rev-vdW-DF2 its top was over 0.1 eV lower (about 14% of a typical barrier) in 24, and that much higher in 11. Only 10 of the lower ones were converged saddles that lead to the products, and those were at most 0.5 eV lower.", "As a test of the program alone, VASP made r²SCAN+rVV10 single points on the same structures for 1099 steps of smaller fragments without spin. Its barriers differed from our DFT code's by a mean 0.004 eV (0.6% of their mean size), and by at most 0.03."], "outcome": "The top is a saddle that was converged on DFT's forces, with a negative curvature along its mode. DFT relaxations from its two sides gave the structures before and after it. Those could stop at 0.05 eV/Å, so either may be a shelf and no true minimum.", "top_above_the_reactants_eV": {"rev-vdW-DF2": 1.86, "r²SCAN+rVV10": 1.85, "optB88-vdW": 1.97, "RPBE": 2.09, "range": "0.24 eV, 12% of their mean size (0.12 eV without RPBE)"}, "reaction_energy_eV": {"rev-vdW-DF2": 0.93, "r²SCAN+rVV10": 0.9, "optB88-vdW": 1.04, "RPBE": 1.16, "range": "0.26 eV, 26% of their mean size (0.14 eV without RPBE)", "signs": "agree"}, "rates": {"about": "By transition-state theory, at kT/h over the highest in free energy of the top and the two sides, with no tunnelling, diffusion or count of equivalent paths. Where two fragments meet, a constant is per site, and is to be multiplied by both coverages. The adsorbate's atoms vibrate harmonically on a rigid slab, with imaginary modes and those under 50 cm⁻¹ raised to that, which understates the entropy of what is loosely bound.", "°C": [200, 300, 400], "forward": {"rev-vdW-DF2_zero_point_change_to_the_top_eV": -0.16, "rev-vdW-DF2_prefactor_over_the_top_at_300_°C_per_s": "2.0e+12", "log10_rate_constant_per_s": {"rev-vdW-DF2": [-5.9, -2.7, -0.4], "r²SCAN+rVV10": [-5.8, -2.6, -0.3], "optB88-vdW": [-7.1, -3.7, -1.3], "RPBE": [-8.3, -4.7, -2.1], "range": [2.5, 2.1, 1.8], "range_without_RPBE": [1.3, 1.1, 1.0]}}, "backward": {"rev-vdW-DF2_zero_point_change_to_the_top_eV": -0.1, "rev-vdW-DF2_prefactor_over_the_top_at_300_°C_per_s": "3.9e+12", "log10_rate_constant_per_s": {"rev-vdW-DF2": [3.8, 5.3, 6.4], "r²SCAN+rVV10": [3.6, 5.2, 6.3], "optB88-vdW": [3.7, 5.3, 6.4], "RPBE": [3.8, 5.3, 6.4], "range": [0.2, 0.1, 0.1], "range_without_RPBE": [0.2, 0.1, 0.1]}}}, "in_rev-vdW-DF2": {"apart": {"Mo((CH3)3CN)*": "Mo to 4 Mo; N to 3 Mo", "O*": "O to 3 Mo", "Mo(CH3C(CH2)(CH3)N)*": "Mo to 4 Mo; C to 2 Mo; H to 1 Mo; N to 3 Mo", "OH*": "O to 3 Mo"}, "along_the_path": {"before": {"eV_against_the_top_on_the_structures_mesh": -1.34, "parting_C11–H12_Å": 1.1, "forming_H12–O16_Å": 2.21, "bonded": "Mo to 4 Mo; N to 3 Mo; O to 3 Mo"}, "top": {"eV_against_the_top_on_the_structures_mesh": 0.0, "parting_C11–H12_Å": 1.55, "forming_H12–O16_Å": 1.13, "bonded": "Mo to 4 Mo; C to 1 Mo; H to 1 Mo; N to 3 Mo; O to 3 Mo"}, "after": {"eV_against_the_top_on_the_structures_mesh": -0.37, "parting_C11–H12_Å": 3.35, "forming_H12–O16_Å": 0.97, "bonded": "Mo to 4 Mo; C to 2 Mo; N to 3 Mo; O to 3 Mo"}}, "at_the_top": {"bonds_to_the_slab_Å": {"Mo1–Mo(s)": [2.41, 2.42, 2.81, 2.93], "C11–Mo(s)": [2.43], "H12–Mo(s)": [2.07], "N15–Mo(s)": [2.12, 2.2, 2.25], "O16–Mo(s)": [2.09, 2.1, 2.29]}, "own_bonds_Å": {"C2–C6": 1.54, "C6–C7": 1.53, "C6–C11": 1.54, "Mo1–N15": 2.18, "C6–N15": 1.51}, "bader_charge_e": -1.78, "bader_charges_e": {"Mo1": 0.24, "C2": -0.04, "C6": 0.32, "C7": 0.0, "C11": -0.38, "N15": -1.23, "O16": -1.16}, "work_function_eV": {"clean": 4.84, "with_it": 3.84}, "d_band_centre_of_the_bonded_atoms_when_clean_eV": -0.21, "largest_move_of_a_slab_atom_Å": 0.26, "wavenumbers_cm-1": "788i 83 91 120 141 168 201 226 248 258 273 307 328 354 371 403 462 497 539 564 694 766 852 893 910 941 979 1008 1108 1146 1160 1208 1317 1340 1361 1409 1422 1432 1437 1664 2826 2864 2880 2887 2925 2965 2989 3005", "structure_Å": "Mo1 0.00 0.00 1.83; C2 1.11 -1.55 3.82; H3 1.80 -0.77 3.44; H4 0.12 -1.11 4.09; H5 1.54 -1.92 4.76; C6 0.96 -2.69 2.79; C7 -0.09 -3.69 3.31; H8 -1.08 -3.21 3.38; H9 -0.18 -4.56 2.63; H10 0.21 -4.07 4.30; C11 2.32 -3.36 2.55; H12 2.32 -4.82 2.01; H13 2.58 -3.99 3.44; H14 3.12 -2.60 2.53; N15 0.51 -2.09 1.48; O16 2.38 -5.79 1.44; Mo(s) -0.97 -1.31 0.06; Mo(s) -1.80 1.23 0.06; Mo(s) 1.91 -1.34 0.08; Mo(s) 0.96 1.25 0.01; Mo(s) 2.86 -3.90 0.24; Mo(s) 0.02 -3.78 0.07; Mo(s) 0.91 -6.39 0.06; Mo(s) 3.77 -6.52 0.06"}}, "doubts": ["Some of these results are doubtful; see the notes after them."], "notes_on_the_results": {"doubts": ["Mo((CH3)3CN)* has a ligand that touches its Mo only by another atom than the usual N, which is 3.47 Å away.", "Mo((CH3)3CN)* is 0.47 eV higher in rev-vdW-DF2 in the lowest pose found with no bond past the usual limit."]}, "run_times": ["a search for a fragment's poses with the learned potential PET-MAD (79 atoms): 205 s on 16 vCPUs (AMD EPYC).", "a search for a step's saddles with the learned potential PET-MAD, 2 runs (80 atoms): 579 to 1,486 s each on 16 vCPUs (AMD EPYC, Intel Xeon).", "rev-vdW-DF2 search for a saddle and its ends in our DFT code, with the learned potential PET-MAD choosing the steps, 3 runs (80 atoms): 538 to 2,691 s each on 16 vCPUs (AMD EPYC, Intel Xeon).", "rev-vdW-DF2 relaxation of a slab in our DFT code (64 atoms): 29 s on 16 vCPUs (AMD EPYC).", "rev-vdW-DF2 single point on a slab in our DFT code, with a search for lower electronic states, 3 runs (64 to 80 atoms): 20 to 291 s each on 16 vCPUs (AMD EPYC).", "r²SCAN+rVV10 single point on a slab in our DFT code, with a search for lower electronic states, 2 runs (64 to 80 atoms): 166 to 238 s each on 16 vCPUs (AMD EPYC).", "optB88-vdW single point on a slab in our DFT code, with a search for lower electronic states, 2 runs (64 to 80 atoms): 41 to 53 s each on 16 vCPUs (AMD EPYC).", "RPBE single point on a slab in our DFT code, with a search for lower electronic states, 2 runs (64 to 80 atoms): 45 to 59 s each on 16 vCPUs (AMD EPYC).", "searches for saddles and their ends with a learned potential, and not DFT (80 atoms): 14 s on one shared H100.", "rev-vdW-DF2 force constants of an adsorbate by finite differences in our DFT code, 3 runs (80 atoms): 424 to 501 s each on 16 vCPUs (AMD EPYC)."]}